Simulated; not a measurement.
{"formula": "GaSbF6", "space_group": "C2/m", "property": "relaxed structure and formation energy", "method": {"name": "r²SCAN", "program": "dft", "known_error": "On oxides and halides in our tests, it missed measured formation enthalpies by 0.07 eV per atom and volumes by 1% on average. Its competing phases and elements may have used one too. Put on one zero, their energies agreed within 0.13 meV per atom in nine of ten, but about one magnetic run in fifty ended in another state."}, "notes": ["The values with spin–orbit coupling rest on a further run, with no atom moved. All the others leave it out.", "The hull is built from a list of measured and predicted phases of these elements, in the same method. Most of those were relaxed by a learned potential and then loosely by DFT, which in a few left the potential's cell as it was.", "A label such as F1 counts that element's sites, in the structure's order.", "The formation energy is relative to α-Ga, rhombohedral Sb and F₂ molecules.", "Our list of phases has no other structure of this formula, so none was compared.", "The gap of a halide in r²SCAN is typically 25 to 35% too narrow, by our tests."], "values": {"formation_energy_eV_per_atom": -2.594, "energy_above_hull_meV_per_atom": 98, "cohesive_energy_eV_per_atom": 3.93, "band_gap_eV": 4.12, "gap_is_direct": false, "least_direct_gap_eV": 4.62, "density_g_per_cm3": 4.11, "volume_Å3_per_atom": 15.44, "magnetic_order": "none", "formation_energy_with_spin_orbit_eV_per_atom": -2.586, "band_gap_with_spin_orbit_eV": 4.06, "least_direct_gap_with_spin_orbit_eV": 4.55, "dimensions_of_bonding": 3, "is_polar": false, "nearest_neighbours_Å": {"Ga–F": 1.89, "Sb–F": 2.2}, "neighbours": {"Ga": "6 F (4 at 1.89 and 2 at 1.90 Å) [GaF₆ octahedron]", "Sb": "6 F (4 at 2.20 and 2 at 2.21 Å) [SbF₆ octahedron]", "F1": "1 Ga at 1.90 Å and 1 Sb at 2.21 Å (Ga–F–Sb 143°)", "F2": "1 Ga at 1.89 Å and 1 Sb at 2.20 Å (Ga–F–Sb 154°)"}, "shortest_distances_of_other_pairs_Å": {"Ga–Sb": 3.89}, "lowest_mixture_of_other_formulas": [{"formula": "GaF3", "space_group": "R-3c", "share_of_atoms": 0.5, "formation_energy_eV_per_atom": -2.903, "structure_is_from": "the Materials Project"}, {"formula": "SbF3", "space_group": "Ama2", "share_of_atoms": 0.5, "formation_energy_eV_per_atom": -2.482, "structure_is_from": "the Materials Project"}], "energy_above_that_mixture_meV_per_atom": 98}, "structure": {"cell": {"a": 9.471, "b": 5.776, "c": 5.498, "beta": 124.74}, "sites": [["Ga", "2a", 0, 0, 0], ["Sb", "2d", 0, 0.5, 0.5], ["F", "4i", 0.2297, 0, 0.1106], ["F", "8j", 0.0583, 0.2316, 0.2865]], "relaxed_in": "r²SCAN", "before_relaxation": {"source": "a calculated one from the Alexandria database", "space_group": "C2/m", "cell": {"a": 8.844, "b": 5.952, "c": 5.39, "beta": 120.54}, "sites": [["Ga", "2a", 0, 0, 0], ["Sb", "2d", 0, 0.5, 0.5], ["F", "4i", 0.2399, 0, 0.0935], ["F", "8j", 0.0622, 0.229, 0.2888]]}}, "notes_on_the_results": {"notes": ["DFT reaches this structure both by itself and after a learned potential has taken the relaxation's first steps. No distortion of lower symmetry was looked for, except any that an order of spins or orbitals brings, so the crystal may be unstable against one.", "Through its 6 F, Ga shares corners with 6 Sb. Through its 6 F, Sb shares corners with 6 Ga.", "No moments survive from a start with parallel spins.", "The band gap is indirect, from the zone-boundary point k = (0.5, 0.5, −0.5) to the zone-boundary point k = (1, 0, −0.5). The least direct gap lies at the zone-boundary point k = (0.5, 0.5, 0). Here k is in the reciprocal axes of the conventional cell."]}, "run_times": {"relaxation_and_ground_state": ["The learned potential PET-MAD, first guess at the structure, which DFT may not use (8 atoms): 21 s on 4 vCPUs (AMD EPYC).", "r²SCAN single point, 4 runs (8 atoms): from 7 s (48 k-points) to 12 s (7×7×7 k-mesh) on 4 vCPUs (AMD EPYC), summing to 37 s.", "r²SCAN relaxation, 3 runs (8 atoms): from 6 s (48 k-points, 2 steps) to 12 s (48 k-points, 6 steps) on 4 vCPUs (AMD EPYC), summing to 29 s.", "r²SCAN single point with band energies, 3 runs (8 atoms, 72 k-points): from 6 s (bands at 17 k-points) to 10 s (bands at 144 k-points) on 4 vCPUs (AMD EPYC), summing to 25 s.", "r²SCAN+SOC single point with band energies (8 atoms, 48 k-points, bands at 10 k-points): 12 s on 4 vCPUs (AMD EPYC).", "Together these used 8.3 vCPU-minutes."]}}